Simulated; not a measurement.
{"formula": "GdPd2O4", "space_group": "I4_1/a", "property": "magnetic ground state among collinear orders", "method": {"name": "r²SCAN", "program": "dft", "known_error": "On compounds whose moments are Gd's in our tests, it told rightly whether a magnet has a net moment or is an antiferromagnet in 74 of 88, and gave a net moment to 14 of the 68 antiferromagnets. Its competing phases and elements may have used one too. Put on one zero, their energies agreed within 0.13 meV per atom in nine of ten, but about one magnetic run in fifty ended in another state."}, "notes": ["The moments are spins alone, and a site's is that within a sphere whose radius is about 0.4 of its atom's shortest bond.", "Without a U, r²SCAN can turn an insulating oxide or halide with moments into a metal.", "r²SCAN can choose the wrong magnetic order in a metal."], "caution": "Some of these results are doubtful; see the notes after them.", "values": {"magnetic_order": "antiferromagnetic", "kind_of_order_is_decided_in_this_method": false, "net_moment_μB_per_formula_unit": 0.0, "site_moments_μB": {"Gd": [6.88, -6.88]}, "list_of_orders": [{"order": "the ground state's order (spins opposed in all of the Gd–Gd pairs at 3.84 Å and none at 5.79 Å)", "energy_meV_per_magnetic_atom": -1.7}, {"order": "spins opposed in half of the Gd–Gd pairs at 3.84 Å and all at 5.79 Å", "energy_meV_per_magnetic_atom": -1.0}, {"order": "spins opposed in half of the Gd–Gd pairs at 3.84 Å and none at 5.79 Å", "energy_meV_per_magnetic_atom": -0.7}, {"order": "spins opposed in 1/4 of the Gd–Gd pairs at 3.84 Å and half at 5.79 Å", "energy_meV_per_magnetic_atom": -0.4}, {"order": "parallel spins", "energy_meV_per_magnetic_atom": 0}]}, "structure": {"origin_choice": 2, "cell": {"a": 5.789, "c": 10.089}, "sites": [["Gd", "4a", 0, 0.25, 0.125], ["Pd", "8d", 0, 0, 0.5], ["O", "16f", 0.1537, 0.0556, 0.3237]], "relaxed_in": "r²SCAN", "starting_structure": "a calculated one from the Materials Project"}, "ground_state": {"method": "r²SCAN", "program": "dft", "energy_above_hull_meV_per_atom": 0}, "notes_on_the_results": {"notes": ["By their coarse meshes of k-points, the list's energies can be several meV off.", "The magnetic order is undecided, since the lowest states are too close to rank with confidence. One of them has a net moment of 6.9 μB per formula unit, and the values are for another. Spins are opposed in all of the Gd–Gd pairs at 3.84 Å. The spins form alternating (001) layers, 2.5 Å apart.", "This is the lowest state found from 14 collinear starts. The list's distances and energies, per Gd, are from rougher runs with fewer k-points, on the structure relaxed from parallel spins. With the full k-points, and relaxed only where that promised a gain, this state lies 0.9 meV per Gd below parallel spins. Relaxing this order promised next to no gain, so its structure is the one to which the parallel start relaxed."]}}